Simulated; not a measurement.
{"formula": "W2Fe3Al2", "space_group": "R3m", "property": "Mössbauer parameters", "of": {"nucleus": "57Fe"}, "method": {"name": "r²SCAN", "program": "dft", "known_error": "In our tests its isomer shifts missed 37 measured ones by 0.07 mm/s on average, and its splittings were typically a quarter off, but far more in FeSi, FeP and FeSe and where d orbitals are nearly degenerate."}, "notes": ["The parameters are for atoms at rest. Velocities are for the γ ray of 14.41 keV. The splitting has the sign of eQVzz, for the excited level's tabulated quadrupole moment Q of +160 mb (Stone, IAEA, INDC(NDS)-0833, 2021). A site's number counts its element's sites in the structure's order.", "The isomer shift is against α-iron, at room temperature, from the density at the nucleus by a straight line that is fitted to the measured shifts of 37 sites.", "Spin–orbit coupling is left out, which can move the gradients at and beside W. In our tests it moved some heavy elements' by next to nothing, and Bi's in Bi₂Se₃ by over half.", "The remaining notes are on the crystal's structure and ground state.", "r²SCAN puts the magnetic metals Cr, Fe and Co too low in energy beside many of their compounds, so one that has been made can seem unstable, most of all where that element is among its competing phases.", "The ground state's two gaps alone don't show whether spin–orbit coupling has inverted the bands.", "In an intermetallic compound, boride, carbide or silicide of a transition metal, the gap in r²SCAN can be too wide as well as too narrow.", "With spin–orbit coupling a gap in r²SCAN is usually too narrow, unless the bands are inverted, so it needn't be nearer the real one than the gap without."], "structure": {"cell": {"a": 4.05, "c": 19.638}, "sites": [["W", "3a", 0, 0, 0], ["W", "3a", 0, 0, 0.4923], ["Fe", "3a", 0, 0, 0.1231], ["Fe", "3a", 0, 0, 0.619], ["Fe", "3a", 0, 0, 0.8711], ["Al", "3a", 0, 0, 0.2518], ["Al", "3a", 0, 0, 0.7425]], "relaxed_in": "r²SCAN", "starting_structure": "a calculated one from the Open Quantum Materials Database"}, "values": {"sites": {"Fe1": {"isomer_shift_mm_per_s": -0.31, "quadrupole_splitting_mm_per_s": 0.2, "Vzz_1e21_V_per_m2": 1.19, "asymmetry": 0, "Vzz_axis": "along c (along its bonds to Al and W)"}, "Fe2": {"isomer_shift_mm_per_s": -0.24, "quadrupole_splitting_mm_per_s": 0.03, "Vzz_1e21_V_per_m2": 0.187, "asymmetry": 0, "Vzz_axis": "along c (along its bonds to Al and W)"}, "Fe3": {"isomer_shift_mm_per_s": 0.0, "quadrupole_splitting_mm_per_s": -0.2, "Vzz_1e21_V_per_m2": -1.18, "asymmetry": 0, "Vzz_axis": "along c (along its bonds to Al and W)"}}, "mean_isomer_shift_mm_per_s": -0.18}, "ground_state": {"method": "r²SCAN", "program": "dft", "energy_above_hull_meV_per_atom": 201, "magnetic_order": "none"}, "notes_on_the_results": {"notes": ["By Löwdin's projections, Fe1's d orbitals hold 7.02 electrons, and dxy + dx²−y² − (dxz + dyz)/2 − dz² is +0.03, with z along the axis of Vzz; Fe2's d orbitals hold 7.02 electrons, and dxy + dx²−y² − (dxz + dyz)/2 − dz² is +0.04, with z along the axis of Vzz; Fe3's d orbitals hold 7.00 electrons, and dxy + dx²−y² − (dxz + dyz)/2 − dz² is −0.05, with z along the axis of Vzz. These counts move charge from anions to cations, so they compare only between sites with like neighbours, and to about 0.03 electron. A positive imbalance makes Vzz more positive, but uneven p orbitals, which aren't counted, often outweigh it."]}, "run_times": {"this_property": ["r²SCAN single point with electric field gradients (7 atoms, 500 k-points): 18 s on 4 vCPUs (Intel Xeon).", "r²SCAN single point (7 atoms, 500 k-points): 21 s on 4 vCPUs (Intel Xeon).", "Together these used 2.6 vCPU-minutes."]}}